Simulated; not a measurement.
{"formula": "W3MoSe6S2", "space_group": "P3m1", "property": "Pockels effect", "method": {"name": "r²SCAN perturbation theory for χ⁽²⁾, the Raman tensors and the Born charges, and r²SCAN+rVV10 finite displacements for the vibrations at Γ, in a clamped cell at 0 K and at low optical frequency", "program": "The DFT code, with our own scripts for combining those by Veithen, Gonze and Ghosez's formula", "known_error": "In our tests on three crystals whose gaps in r²SCAN are under 1.5 eV, CdSe's r was 0.9 times the measured one, GaAs's 1.4 times, and CuCl's had the wrong sign."}, "notes": ["r is in Voigt's notation, with x along a and z along c. Symmetry gives the entries that aren't listed, and all change sign in the inverted crystal.", "Each largest value is over all polarisations of the light and directions of the field. The field's sense, which isn't given, is the one that makes r positive, and its parts' signs follow that.", "A field E changes the refractive index n by −n³rE/2.", "The values leave out spin–orbit coupling."], "caution": "The crystal's structure or ground state is in some doubt; see the notes after the results.", "structure": {"cell": {"a": 3.266, "c": 25.963}, "sites": [["W", "1a", 0, 0, 0], ["W", "1a", 0, 0, 0.5003], ["W", "1b", "1/3", "2/3", 0.2459], ["Mo", "1b", "1/3", "2/3", 0.7543], ["Se", "1a", 0, 0, 0.1813], ["Se", "1a", 0, 0, 0.3105], ["Se", "1a", 0, 0, 0.69], ["Se", "1a", 0, 0, 0.8187], ["Se", "1b", "1/3", "2/3", 0.4357], ["Se", "1b", "1/3", "2/3", 0.565], ["S", "1b", "1/3", "2/3", 0.059], ["S", "1b", "1/3", "2/3", 0.941]], "relaxed_in": "r²SCAN+rVV10", "starting_structure": "a calculated one from the Alexandria database"}, "values": {"largest_r_pm_per_V": 0.24, "largest_n3r_pm_per_V": 13.2, "largest_n3r_over_the_permittivity_along_the_field_pm_per_V": 0.92, "of_the_largest_r": {"light_polarised": "along a", "field": "at θ = 89° from z and φ = −90° from x", "electrons_part_pm_per_V": 0.25, "ions_part_pm_per_V": -0.02, "clamped_permittivity_along_the_field": 14.8, "vibrations_that_give_most": [{"frequency_cm-1": 290, "part_pm_per_V": -0.03, "kinetic_energy": "62% on Mo and 38% on Se"}, {"frequency_cm-1": 250, "part_pm_per_V": 0.02, "kinetic_energy": "54% on Se and 46% on W"}, {"frequency_cm-1": 250, "part_pm_per_V": -0.02, "kinetic_energy": "54% on Se and 46% on W"}]}, "of_the_largest_n3r_over_the_permittivity": {"light_polarised": "along a", "field": "at θ = 55° from z and φ = −90° from x", "refractive_index": 3.821, "r_pm_per_V": 0.2, "electrons_part_pm_per_V": 0.21, "ions_part_pm_per_V": -0.01, "clamped_permittivity_along_the_field": 12.0, "vibrations_that_give_most": [{"frequency_cm-1": 290, "part_pm_per_V": -0.03, "kinetic_energy": "62% on Mo and 38% on Se"}, {"frequency_cm-1": 250, "part_pm_per_V": 0.02, "kinetic_energy": "54% on Se and 46% on W"}]}, "r_pm_per_V": {"r22": 0.24, "r33": 0.12, "r51": 0.01, "r13": 0.0}, "electrons_parts_pm_per_V": {"r22": 0.25, "r33": 0.12, "r51": 0.01, "r13": 0.0}, "ions_parts_pm_per_V": {"r22": -0.02, "r33": 0.0, "r51": 0.0, "r13": 0.0}, "refractive_indices_for_light_polarised": {"across c": 3.821, "along c": 2.49}}, "ground_state": {"method": "r²SCAN+rVV10", "program": "dft", "energy_above_hull_meV_per_atom": 12, "magnetic_order": "none"}, "notes_on_the_results": {"notes": ["The electrons' response keeps r²SCAN's own gap, which is about 1.0 eV on its k-mesh, though a mesh can miss the band edges. The cell is clamped, as above its acoustic resonances, so the part that a piezoelectric strain adds is left out.", "The product n³r is largest for about the same light and field as r.", "The remaining notes are on the crystal's structure and ground state.", "At its size, the gap in r²SCAN+rVV10 is typically 20 to 40% too narrow, by our tests, and can be under half the real one."]}, "run_times": {"this_property": ["r²SCAN DFPT Raman tensors and χ⁽²⁾ with their ground state (12 atoms, 49 k-points, 512-point k-mesh for the density and further k-points of its own for the field's response): 11 min on 16 vCPUs (Intel Xeon).", "r²SCAN+rVV10 finite-difference Γ-point phonons with their ground state (12 atoms, 225 k-points): 3.8 min on 16 vCPUs (AMD EPYC).", "r²SCAN DFPT permittivity and Born charges with their ground state (12 atoms, 225 k-points, further k-points of its own for the field's response): 70 s on 16 vCPUs (AMD EPYC).", "Together these used 4.1 vCPU-hours."]}}